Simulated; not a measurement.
{"formula": "Cu2ZnSiS4", "space_group": "Pmn2_1", "property": "an insulator's quasiparticle gap, with spin–orbit coupling", "method": {"name": "G₀W₀ with spin–orbit coupling, starting from the crystal as relaxed in r²SCAN", "program": "dft", "run_in": "G₀W₀ with spin–orbit coupling", "as_run": ["G₀W₀ from r²SCAN, by the DFT code, on the structure that r²SCAN relaxed in the DFT code, with the screening's full dependence on frequency and without phonons. Each band edge is then moved as spin–orbit coupling moves it in r²SCAN."], "by_quantity": ["band gap, least direct gap: G₀W₀ from r²SCAN, plus r²SCAN's shift by spin–orbit coupling"], "in_general": "One step of many-body perturbation theory corrects the band edges, usually r²SCAN's. With elements beyond Ni, each then moves as spin–orbit coupling moves it in r²SCAN. Excitons and phonons are left out. On 23 heavy-atom crystals it missed measured gaps by 0.2 eV on average and 0.9 at worst, mostly too wide. Beyond those, CsF's was 0.8 too narrow. Those tests extrapolated the basis, where this calculation takes the DFT code's correction for it, and their errors needn't hold where compact d or f levels form a band edge. The DFT code calculates the quasiparticle levels, and r²SCAN's with and without the coupling. Our own scripts extrapolate the first in k-points, apply the DFT code's correction for the incomplete basis, interpolate them onto the crystal's denser bands, and add the coupling's effect.", "caveats": ["No parameter was fitted to measurement, but r²SCAN is G₀W₀'s usual start here because it came nearest to measured gaps in tests, which may have included this crystal."]}, "notes": ["G₀W₀ from r²SCAN, by the DFT code, on the structure that r²SCAN relaxed in the DFT code, with the screening's full dependence on frequency and without phonons. Each band edge is then moved as spin–orbit coupling moves it in r²SCAN."], "caution": "Some of these results are doubtful; see the notes after them.", "structure": {"cell": {"a": 7.311, "b": 6.41, "c": 6.116}, "sites": [["Cu", "4b", 0.248, 0.1717, 0], ["Zn", "2a", 0, 0.3483, 0.4908], ["Si", "2a", 0, 0.6702, 0.9897], ["S", "2a", 0, 0.3553, 0.8738], ["S", "2a", 0, 0.6804, 0.3405], ["S", "4b", 0.2371, 0.8341, 0.8712]], "relaxed_in": "r²SCAN", "starting_structure": "a measured one from the Crystallography Open Database"}, "values": {"band_gap_by_G₀W₀_plus_r²SCAN's_shift_by_spin–orbit_coupling_in_eV": 2.76, "least_direct_gap_by_G₀W₀_plus_r²SCAN's_shift_by_spin–orbit_coupling_in_eV": 2.76, "excess_of_the_least_direct_gap_over_the_band_gap_by_G₀W₀_plus_r²SCAN's_shift_by_spin–orbit_coupling_in_eV": 0}, "notes_on_the_results": {"notes": ["Band gap in G₀W₀, with spin–orbit coupling: 2.76 eV, direct, at Γ. Without the coupling the band gap is 2.76 eV. The steps and the error that follow are of that gap.", "In r²SCAN, G₀W₀'s two edge states lie 1.79 eV apart. With bare exact exchange in place of r²SCAN's exchange and correlation they would lie 11.2 eV apart, so screening takes back 8.4 eV. The quasiparticles' weights Z are 0.73 at the top and 0.79 at the bottom.", "Convergence: 16 k-points, with the screening and the empty bands cut off at 100 eV, give an unconverged 2.30 eV between the final edge states. Extrapolating the mesh, from 8 and 16 points, changes that by +0.03 eV. The DFT code's own correction for the incomplete basis, taken from two further runs on that finer mesh, one without it and one with it and with the program's own choice of bands and screening cutoff, changes those states' separation by +0.44 eV. The numerical error is about ±0.25 eV, mostly from the basis. That error's share from the basis isn't measured for this crystal, but is taken as 40% of the correction, and at least 0.25 eV.", "The compact d levels of Cu and Zn converge very slowly with the basis in GW, so where they form a band edge, the gap rests on the DFT code's correction for that basis, and may be off by a few tenths of an eV. But its accuracy isn't established for Zn, where the error may be larger."], "on_the_method": {"caveats": ["The compact d levels of Cu and Zn converge very slowly with the basis in GW, so where they form a band edge, the gap rests on the DFT code's correction for that basis, and may be off by a few tenths of an eV. But its accuracy isn't established for Zn, where the error may be larger.", "The numerical error is about ±0.25 eV, mostly from the basis. That error's share from the basis isn't measured for this crystal, but is taken as 40% of the correction, and at least 0.25 eV."], "uncertainty_of_the_calculation": {"band gap": "0.25 eV"}}}, "run_times": {"this_calculation": ["G₀W₀@r²SCAN quasiparticle energies with their ground state, 2 runs (16 atoms, 729 bands, 100 eV screening cutoff): 48 s (8 k-points) and 1.9 min (16 k-points) on 4 vCPUs (AMD EPYC).", "G₀W₀@r²SCAN quasiparticle energies without the basis correction, with their ground state (16 atoms, 16 k-points, 729 bands, 100 eV screening cutoff): 81 s on 4 vCPUs (Intel Xeon).", "G₀W₀@r²SCAN quasiparticle energies with the basis correction, with their ground state (16 atoms, 16 k-points, 454 bands, 101 eV screening cutoff): 62 s on 4 vCPUs (Intel Xeon).", "r²SCAN single point with band energies (16 atoms, 36 k-points, bands at 2 k-points): 15 s on 4 vCPUs (AMD EPYC).", "r²SCAN+SOC single point with band energies (16 atoms, 36 k-points, with a search for the band edges over many further k-points): 55 s on 16 vCPUs (Intel Xeon).", "Together these used 36 vCPU-minutes."]}}